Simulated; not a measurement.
{"formula": "Cu5Zn4Te3O18", "space_group": "C2/c", "property": "orbital make-up of the electronic states", "method": {"name": "r²SCAN+U (U = 3 eV on Cu), with Löwdin's projections of the states", "program": "our DFT code", "known_error": "In our tests on eleven compounds of Cr to Ni, VASP's U, which acts on other orbitals than our DFT code's, gave the d states 1 to 9 points more of the valence edge, in one made the lowest empty state another band's, and moved the d states' centre up by up to 0.4 eV and the anion's p down by up to 0.6 in the five where those were compared, while another choice of orbitals often changes a share by 10 to 60% of itself."}, "notes": ["Our DFT code projects the states on free atoms' orbitals, made orthogonal by Löwdin's method, and our own script averages over energy, so counts and shares are approximate.", "A shell's centre is the mean energy of the middle 80% of its filled states, over all its element's atoms, and its marks are the means around their 10% and 90% points. Its count includes its share of the bonds, so a formally empty shell has one too.", "What a shell has below the lowest energy that is counted, as in the 2s bands of N, O and F, is left out, so its count can be short.", "In our tests against measurement (in arXiv:1505.05245 and arXiv:2007.11150), r²SCAN put the d states of Zn and Cd 1.6 to 3.2 eV too high.", "Energies are from the valence-band top, and states are counted down to −12 eV, or −17 for Zn 3d and Te 5s. A shell may have gaps between its marks, so its centre is a mean and needn't be a level. Weight in a distant band can pull a mark far out, and the centre too.", "The U lowers the filled states of the shell that it acts on and raises the empty ones, so these figures depend on its size.", "The shares of the highest filled and the lowest empty state are means over any states that are degenerate with them. Those within 0.3 eV can differ, since a flatter band nearby can outweigh that state.", "The rest of the states lies in shells that aren't named, such as most elements' outer s, or in no orbital, as between the atoms. Most metals' empty p shells aren't projected on, so their neighbours' counts and shares take in part of that weight.", "These states are calculated without spin–orbit coupling, which would split Te 5p.", "The remaining notes are on the crystal's structure and ground state.", "In our tests on ten oxides and oxychlorides of divalent Cu, the gap in r²SCAN with a U missed measured ones by 0.4 eV on average, and was from 1.0 too narrow to 0.4 too wide.", "r²SCAN+U can choose the wrong magnetic order, or give one to a crystal that really has none."], "caution": "The crystal's structure or ground state is in some doubt; see the notes after the results.", "values": {"filled_shells": {"Cu 3d": {"electrons_per_atom": 9.2, "centre_eV": -3.42, "lower_mark_eV": -5.6, "upper_mark_eV": -1.3}, "Zn 3d": {"electrons_per_atom": 9.9, "centre_eV": -4.77, "lower_mark_eV": -6.0, "upper_mark_eV": -2.6}, "Te 5s": {"electrons_per_atom": 0.7, "centre_eV": -10.2, "lower_mark_eV": -10.6, "upper_mark_eV": -6.9}, "Te 5p": {"electrons_per_atom": 1.2, "centre_eV": -6.04, "lower_mark_eV": -7.2, "upper_mark_eV": -2.8}, "O 2p": {"electrons_per_atom": 5.2, "centre_eV": -3.26, "lower_mark_eV": -6.7, "upper_mark_eV": -0.8}}, "shares_within_0.3_eV_of_the_valence_band_top_percent": {"O 2p": 72, "Cu 3d": 24, "Zn 3d": 2, "the rest": 2}, "shares_within_0.3_eV_of_the_conduction_band_bottom_percent": {"Cu 3d": 66, "O 2p": 25, "Te 5p": 1, "Te 5s": 1, "the rest": 6}, "shares_of_the_highest_filled_state_percent": {"O 2p": 64, "Cu 3d": 32, "Zn 3d": 1, "the rest": 3}, "shares_of_the_lowest_empty_state_percent": {"Cu 3d": 32, "O 2p": 22, "Te 5s": 9, "Te 5p": 1, "the rest": 36}}, "structure": {"cell": {"a": 14.863, "b": 8.807, "c": 10.333, "beta": 96.13}, "sites": [["Cu", "4e", 0, 0.1687, 0.25], ["Cu", "8f", 0.1505, 0.1645, 0.7646], ["Cu", "8f", 0.1641, 0.3051, 0.0511], ["Zn", "8f", 0.0194, 0.3432, 0.5367], ["Zn", "8f", 0.2016, 0.1379, 0.4195], ["Te", "4a", 0, 0, 0], ["Te", "8f", 0.1584, 0.492, 0.2995], ["O", "8f", 0.071, 0.1545, 0.4202], ["O", "8f", 0.0704, 0.1711, 0.9477], ["O", "8f", 0.0754, 0.0093, 0.6611], ["O", "8f", 0.0754, 0.4961, 0.4287], ["O", "8f", 0.0983, 0.3321, 0.1994], ["O", "8f", 0.0988, 0.3496, 0.6953], ["O", "8f", 0.2183, 0.3318, 0.8864], ["O", "8f", 0.237, 0.3515, 0.4001], ["O", "8f", 0.2492, 0.4733, 0.1698]], "relaxed_in": "r²SCAN+U (U = 3 eV on Cu)", "starting_structure": "a calculated one from the Materials Project"}, "ground_state": {"method": "r²SCAN+U", "program": "our DFT code", "energy_above_hull_meV_per_atom": 27, "magnetic_order": "antiferromagnetic", "kind_of_order_is_decided_in_this_method": false}, "notes_on_the_results": {"notes": ["The remaining notes are on the crystal's structure and ground state.", "The magnetic order is undecided, since the lowest states are too close to rank with confidence.", "The electrons with a U may settle in several states, and this is the lowest that a search found in this cell."]}, "run_times": {"this_property": ["Our DFT code, r²SCAN+U single point with density of states (60 atoms, 48 k-points, 384-point k-mesh for the density of states, spin-polarised): 25 min on 16 vCPUs (AMD EPYC)."]}}